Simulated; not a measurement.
{"formula": "WRh3", "space_group": "P6_3/mmc", "property": "phonon spectrum", "method": {"name": "harmonic phonons by finite displacements in r²SCAN", "program": "The DFT code for the forces and phonopy 4.13 for the interpolation, with our own scripts for the force constants and sums", "known_error": "In our tests on crystals that r²SCAN makes metals without moments, the entropy at 298 K was typically 2% from the measured one and at worst 13% too low (13 crystals), the highest optical frequency at Γ, without any longitudinal shift, typically 4% and at worst 14% (14), and the zone's boundary wasn't tested."}, "notes": ["The force constants are from frozen waves at 4 distinct wavevectors, on a superlattice that is at least 8 Å across.", "The electrons are smeared by 0.15 eV, which weakens any anomaly that comes from the Fermi surface.", "On a superlattice under 10 Å across the displacements may be off by 5% or more, since it has few of the long waves on which they rest.", "The sums over the modes are given whether or not the crystal survives to each temperature, and leave out anharmonicity, thermal expansion and the electrons' part.", "The k-points can move a metal's low modes far: in our tests a denser mesh raised one by half in one metal, and made a large imaginary one real in another.", "An instability that the Fermi surface causes between the calculated wavevectors could be missed, as could a weak one to a uniform strain.", "The Debye temperature is that of a Debye spectrum with the same mean frequency, and can lie far from the usual one, which rests on the sound waves.", "The dispersion's lines are in the reciprocal axes of the conventional cell, and run from Γ up to the wave that doubles the primitive cell. A point with * is interpolated, which is least sure for the lowest branches, and can make a real mode imaginary. On a superlattice under 10 Å across, a low mode with * can be off by half or more, as one was in our test of HfVGe.", "The values leave out spin–orbit coupling."], "caution": "The crystal's structure or ground state is in some doubt; see the notes after the results.", "structure": {"cell": {"a": 5.467, "c": 4.34}, "sites": [["W", "2c", "1/3", "2/3", 0.25], ["Rh", "6h", 0.833, 0.666, 0.25]], "relaxed_in": "r²SCAN", "starting_structure": "a measured one from the Crystallography Open Database"}, "values": {"has_imaginary_modes": false, "highest_frequency_cm-1": 262, "optical_frequencies_at_gamma_cm-1": [103, 103, 105, 117, 144, 153, 153, 155, 155, 173, 173, 205, 205, 205, 217, 217, 218, 218, 239, 243, 250], "frequencies_at_zone_boundary_cm-1": {"M": [91, 95, 96, 101, 127, 140, 151, 152, 157, 158, 160, 173, 178, 181, 193, 200, 202, 215, 217, 221, 224, 232, 241, 243], "A": [101, 101, 101, 101, 119, 119, 119, 119, 148, 148, 161, 161, 174, 174, 174, 174, 198, 198, 240, 240, 243, 243, 243, 243], "L": [117, 117, 131, 131, 137, 137, 143, 143, 148, 148, 156, 156, 179, 179, 199, 199, 215, 215, 226, 226, 230, 230, 259, 259]}, "dispersion_cm-1": {"(ζ, 0, 0)": {"ζ = 0": [0, 0, 0, 103, 103, 105, 117, 144, 153, 153, 155, 155, 173, 173, 205, 205, 205, 217, 217, 218, 218, 239, 243, 250], "ζ = 1/8*": [27, 30, 54, 105, 109, 111, 117, 141, 154, 155, 157, 157, 173, 176, 199, 204, 206, 217, 217, 221, 224, 238, 241, 248], "ζ = 1/4*": [52, 57, 102, 107, 116, 123, 125, 134, 153, 156, 159, 165, 174, 184, 191, 202, 207, 216, 216, 225, 233, 234, 236, 243], "ζ = 3/8*": [76, 79, 106, 110, 129, 134, 141, 142, 152, 157, 160, 174, 174, 183, 193, 200, 204, 215, 217, 225, 227, 233, 240, 240], "ζ = 1/2": [91, 95, 96, 101, 127, 140, 151, 152, 157, 158, 160, 173, 178, 181, 193, 200, 202, 215, 217, 221, 224, 232, 241, 243]}, "(ζ, ζ, 0)": {"ζ = 0": [0, 0, 0, 103, 103, 105, 117, 144, 153, 153, 155, 155, 173, 173, 205, 205, 205, 217, 217, 218, 218, 239, 243, 250], "ζ = 1/6*": [60, 68, 112, 116, 116, 118, 131, 133, 153, 158, 159, 166, 175, 184, 191, 198, 211, 216, 216, 225, 232, 234, 235, 243], "ζ = 1/4*": [86, 97, 112, 120, 122, 124, 147, 149, 154, 158, 162, 172, 172, 182, 194, 201, 215, 216, 216, 222, 226, 226, 231, 247], "ζ = 1/3*": [105, 105, 111, 117, 123, 123, 155, 155, 156, 156, 165, 165, 176, 176, 206, 207, 217, 217, 217, 217, 220, 220, 230, 249], "ζ = 1/2": [91, 95, 96, 101, 127, 140, 151, 152, 157, 158, 160, 173, 178, 181, 193, 200, 202, 215, 217, 221, 224, 232, 241, 243]}, "(0, 0, ζ)": {"ζ = 0": [0, 0, 0, 103, 103, 105, 117, 144, 153, 153, 155, 155, 173, 173, 205, 205, 205, 217, 217, 218, 218, 239, 243, 250], "ζ = 1/8*": [23, 23, 60, 106, 106, 111, 122, 139, 139, 147, 165, 165, 169, 169, 200, 200, 202, 210, 210, 232, 232, 235, 245, 248], "ζ = 1/4*": [47, 47, 111, 111, 113, 124, 126, 126, 133, 153, 156, 156, 171, 171, 184, 184, 193, 223, 223, 227, 242, 242, 244, 245], "ζ = 3/8*": [74, 74, 113, 113, 120, 120, 134, 134, 142, 143, 144, 171, 173, 173, 177, 177, 179, 217, 235, 235, 241, 242, 245, 245], "ζ = 1/2": [101, 101, 101, 101, 119, 119, 119, 119, 148, 148, 161, 161, 174, 174, 174, 174, 198, 198, 240, 240, 243, 243, 243, 243]}}, "density_of_states": {"bin_width_cm-1": 20, "percent_of_modes": [0, 0, 1, 1, 3, 10, 14, 15, 12, 10, 10, 17, 7, 0]}, "mean_frequency_cm-1": 173, "mean_frequency_by_element_cm-1": {"W": 135, "Rh": 186}, "debye_temperature_of_the_mean_frequency_K": 332, "widest_gap_cm-1": 0, "zero_point_energy_meV_per_atom": 32.2, "vibrational_free_energy_meV_per_atom": {"50 K": 32, "100 K": 29, "200 K": 13, "298 K": -15, "600 K": -142, "1000 K": -370}, "vibrational_entropy_J_per_K_mol_atoms": {"50 K": 1.9, "100 K": 9.1, "200 K": 22.2, "298 K": 31.3, "600 K": 48.2, "1000 K": 60.8}, "isochoric_heat_capacity_J_per_K_mol_atoms": {"50 K": 5.5, "100 K": 15.3, "200 K": 21.8, "298 K": 23.5, "600 K": 24.6, "1000 K": 24.8}, "isochoric_specific_heat_at_298_K_J_per_g_K": 0.19, "mean_on_site_force_constant_N_per_m": {"W": 208, "Rh": 222}, "rms_displacement_along_one_axis_at_298_K_Å": {"W": 0.052, "Rh": 0.054}, "rms_displacement_along_one_axis_at_0_K_Å": {"W": 0.027, "Rh": 0.031}, "rms_displacement_by_axis_at_298_K_Å": {"W": {"c": 0.052, "perpendicular to c": 0.052}, "Rh": {"c": 0.055, "perpendicular to c": 0.054}}}, "ground_state": {"method": "r²SCAN", "program": "dft", "energy_above_hull_meV_per_atom": 0, "magnetic_order": "none"}, "notes_on_the_results": {"notes": ["The zone's boundary is listed only where a wave doubles the cell. The softest mode there has 53% of its kinetic energy on Rh and 47% on W, and moves the atoms mostly perpendicular to c. W moves furthest.", "The spectrum has no gap wider than 6 cm⁻¹.", "The remaining notes are on the crystal's structure and ground state.", "Learned potentials relaxed some other structures of this formula and put them higher, and DFT didn't calculate them, so one may still be lower."]}, "run_times": {"this_property": ["r²SCAN single point (8 atoms, 1,200 k-points): 17 s on 4 vCPUs (AMD EPYC).", "r²SCAN single point, 14 runs: from 35 s (8 atoms, 1,200 k-points) to 3.6 min (16 atoms, 600 k-points) on 16 vCPUs, summing to 23 min.", "phonopy, phonon spectrum and thermal properties from given force constants (8 atoms): 2 s on 4 vCPUs (AMD EPYC).", "phonopy, phonon density of states from given force constants (8 atoms): 2 s on 4 vCPUs (AMD EPYC).", "phonopy, phonon dispersion from given force constants (8 atoms): 1 s on 4 vCPUs (AMD EPYC).", "Together these used 6.1 vCPU-hours."]}}